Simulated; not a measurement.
{"formula": "ScZrMo4", "space_group": "F-43m", "property": "dilute substitutional solute", "of": {"solute": "Sn"}, "method": {"name": "r²SCAN supercell, relaxed in a fixed cell and corrected for its strain", "program": "dft", "known_error": "In pure non-magnetic metals, plain r²SCAN missed 22 measured heats of solution by 0.13 eV on average and up to 0.5, 32 changes of volume by 0.6 Å³ and up to 3.8, with transition metals' the worst, and 18 bindings with a vacancy by 0.07 eV and up to 0.2, and all three heats at saturation were 0.3 to 0.7 eV too high; no compound was checked."}, "notes": ["One atom of Sn took the place of one of Mo or Sc or Zr in a supercell of 48 atoms that repeats every 10.7 Å, and the atoms were relaxed in the fixed cell. Each of three unlike sites was calculated."], "structure": {"cell": {"a": 7.579}, "sites": [["Sc", "4a", 0, 0, 0], ["Zr", "4c", 0.25, 0.25, 0.25], ["Mo", "16e", 0.6252, 0.6252, 0.6252]], "relaxed_in": "r²SCAN", "starting_structure": "a calculated one from the Alexandria database"}, "values": {"replaces": "Mo", "heat_of_solution_from_its_element_eV": -0.17, "chemical_potential_of_the_replaced_atom_for_that_heat_from_its_element_eV": 0.0, "heat_of_solution_at_saturation_eV": 1.86, "change_of_volume_Å3_per_solute_atom": 6.3}, "ground_state": {"method": "r²SCAN", "program": "dft", "energy_above_hull_meV_per_atom": 4, "magnetic_order": "none"}, "notes_on_the_results": {"notes": ["Its heat of solution on Mo is −0.17 eV, counted from grey Sn (space group Fd-3m), so dissolving it gives off heat. That is for the growth of the host that favours the solute most, with a chemical potential, counted from the element at 0 K, of 0.00 eV for Mo, in equilibrium with elemental Mo. The heat would be 0.30 eV on Sc and 0.31 eV on Zr, in the growth that favours each. At saturation the heat on Mo is 1.86 eV, with chemical potentials, counted from the elements at 0 K, of −2.04 eV for Sn and 0.00 eV for Mo, in equilibrium with elemental Mo, elemental Sc and solid Sc₃Sn from the Materials Project. The higher the heat at saturation, the less dissolves. r²SCAN puts grey tin about 0.1 eV too low beside the metal, which raises a heat that is counted from it.", "With the Sn on Mo, relaxing moves the nearest atoms: 6 Mo by 0.08 Å outwards; 3 Sc by 0.02 Å outwards; 3 Zr by 0.01 Å outwards. The Sn stays on the site, and as nearest neighbours has 6 Mo at 2.76 Å, 3 Zr at 3.15 Å and 3 Sc at 3.16 Å. By the cell's stress and the host's bulk modulus, each atom of Sn would swell the crystal by 6.3 Å³, or 35% of a mean atom's volume. For the fixed cell's strain, 0.02 eV has been taken off its energy there. This state has no moments, and no run started with one on the solute.", "On Sc the Sn would change the volume by −1.9 Å³, and has 12 Mo at 3.14 Å and 4 Zr at 3.28 Å. On Zr it would change the volume by −1.8 Å³, and has 12 Mo at 3.14 Å and 4 Sc at 3.29 Å.", "No site between the atoms was calculated. Each cell was relaxed again after the Sn had been pushed 0.3 Å off its place, so that no symmetry could hold it. That gained no more than 0.02 eV. A lower form may still have been missed. Zero-point motion and the entropy of vibrations are left out."]}, "run_times": {"this_property": ["Choice of a supercell: 3 s on 16 vCPUs (AMD EPYC).", "r²SCAN single point, 3 runs (6 atoms, 12×12×12 k-mesh): 22 to 24 s each on 4 vCPUs (Intel Xeon), summing to 68 s.", "r²SCAN single point, 6 runs (48 atoms): from 14 s (16 k-points, spin-polarised) to 97 s (6×6×6 k-mesh) on 16 vCPUs, summing to 4.9 min.", "r²SCAN relaxation in a fixed cell, 9 runs (48 atoms, 16 k-points): from 12 s (4 steps) to 1.8 min (5 steps) on 16 vCPUs, summing to 6.1 min.", "Together these used 3.0 vCPU-hours.", "Its runs, timed or not, include those on the perfect crystal, but not any shared ones behind its elements' energies and its competing phases."]}}